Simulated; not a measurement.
{"formula": "Hg4As2O7", "space_group": "Pnma", "property": "spin–orbit splittings at the band edges", "method": {"name": "r²SCAN with spin–orbit coupling", "program": "dft", "known_error": "In our tests on 11 semiconductors with no atom heavier than tellurium, r²SCAN's split-off energies were typically 5% under the measured ones (in Carrier and Wei, arXiv:cond-mat/0403409), while its gaps are usually too narrow, and its spin splittings have had only one test against measurement (Sakano et al., arXiv:1205.3005)."}, "notes": ["The bands, and so the gap, were made self-consistent with spin–orbit coupling, with no atom moved.", "The crystal has an inversion, which with time reversal keeps every level twofold, so no band's spins are split.", "The remaining notes are on the crystal's structure and ground state.", "The gap in r²SCAN is typically 20 to 30% too narrow, by our tests."], "values": {"r²SCAN_gap_without_the_coupling_eV": 1.68, "r²SCAN_gap_with_the_coupling_eV": 1.69, "valence_top_at": "Γ", "conduction_bottom_at": "Γ", "valence_spin_splitting_meV": 0, "valence_spin_splitting_coefficient_α_eV_Å": 0, "conduction_spin_splitting_meV": 0, "conduction_spin_splitting_coefficient_α_eV_Å": 0}, "structure": {"cell": {"a": 9.998, "b": 12.291, "c": 7.348}, "sites": [["Hg", "8d", 0.0087, 0.0969, 0.0593], ["Hg", "8d", 0.106, 0.0482, 0.5534], ["As", "4c", 0.241, 0.25, 0.7763], ["As", "4c", 0.3057, 0.25, 0.1833], ["O", "4c", 0.0874, 0.25, 0.8655], ["O", "4c", 0.3607, 0.25, 0.9503], ["O", "4c", 0.4583, 0.25, 0.287], ["O", "8d", 0.2262, 0.6361, 0.1558], ["O", "8d", 0.2303, 0.1311, 0.217]], "relaxed_in": "r²SCAN", "starting_structure": "a measured one from the Crystallography Open Database"}, "ground_state": {"method": "r²SCAN", "program": "dft", "energy_above_hull_meV_per_atom": 9, "magnetic_order": "none"}, "notes_on_the_results": {"notes": ["Without the coupling, neither edge is a threefold level that lies clear of the other bands, so no split-off energy is given."]}, "run_times": {"this_property": ["r²SCAN+SOC single point with band energies (52 atoms, 12 k-points, with a search for the band edges over many further k-points): 2.1 min on 16 vCPUs (Intel Xeon)."]}}